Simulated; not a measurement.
{"formula": "Bi6PuO12", "space_group": "P-1", "property": "electric field gradients and quadrupole couplings", "method": {"name": "r²SCAN+U (U = 1 eV on Pu)", "program": "dft", "known_error": "In our tests on 74 crystals, none a known magnet or with a U, 83 quadrupole couplings lay typically 10% from the measured ones, but small ones can be far off, and in four salts with nearly degenerate d orbitals Fe's Mössbauer splittings were mostly 1.6 to 3 times too large."}, "notes": ["The gradients are for atoms at rest. Vzz is the tensor's principal value of largest size. A coupling is the size of eQVzz/h, for the isotope's tabulated quadrupole moment Q (Stone, IAEA, INDC(NDS)-0833, 2021, and for Bi arXiv:2503.19488). A site's number counts its element's sites in the structure's order. The gradients are calculated with harder PAW data than usual, which can change the gradients at elements other than Bi by about a tenth.", "Spin–orbit coupling is left out, which can move the gradients at and beside Bi and Pu. In our tests it moved some heavy elements' by next to nothing, and Bi's in Bi₂Se₃ by over half.", "The gradients are those of the magnetic state, whose order, uneven filling of the orbitals or slight distortion can give a site a gradient or an asymmetry that the structure's symmetry forbids. Where it makes a site's atoms differ, the largest is given. An NQR line leaves out the hyperfine field of that order, which would split it.", "The remaining notes are on the crystal's structure and ground state.", "r²SCAN+U can choose the wrong magnetic order, or give one to a crystal that really has none."], "caution": "Some of these results are doubtful; see the notes after them.", "structure": {"cell": {"a": 6.798, "b": 6.839, "c": 6.986, "alpha": 96.99, "beta": 102.07, "gamma": 100.82}, "sites": [["Bi", "2i", 0.1698, 0.5969, 0.3173], ["Bi", "2i", 0.2871, 0.1406, 0.5823], ["Bi", "2i", 0.4189, 0.6932, 0.856], ["Pu", "1a", 0, 0, 0], ["O", "2i", 0.0128, 0.7297, 0.932], ["O", "2i", 0.0898, 0.9549, 0.313], ["O", "2i", 0.1626, 0.396, 0.5321], ["O", "2i", 0.316, 0.0877, 0.9878], ["O", "2i", 0.4239, 0.5497, 0.1722], ["O", "2i", 0.4444, 0.7794, 0.5544]], "relaxed_in": "r²SCAN+U (U = 1 eV on Pu)", "starting_structure": "a calculated one from the Alexandria database"}, "values": {"sites": {"Bi1": {"Vzz_1e21_V_per_m2": -29.7, "asymmetry": 0.86, "Vzz_axis": "at 38° to its shortest bond (to O)", "isotope": "209Bi", "quadrupole_coupling_size_MHz": 303, "highest_NQR_line_MHz": 47.4}, "Bi2": {"Vzz_1e21_V_per_m2": -37.0, "asymmetry": 0.49, "Vzz_axis": "at 38° to its shortest bond (to O)", "isotope": "209Bi", "quadrupole_coupling_size_MHz": 378, "highest_NQR_line_MHz": 61.7}, "Bi3": {"Vzz_1e21_V_per_m2": -42.2, "asymmetry": 0.6, "Vzz_axis": "at 42° to its shortest bond (to O)", "isotope": "209Bi", "quadrupole_coupling_size_MHz": 431, "highest_NQR_line_MHz": 69.6}, "Pu": {"Vzz_1e21_V_per_m2": null}, "O1": {"Vzz_1e21_V_per_m2": 5.0, "asymmetry": 0.28, "isotope": "17O", "quadrupole_coupling_size_MHz": 3.09, "highest_NQR_line_MHz": 0.914}, "O2": {"Vzz_1e21_V_per_m2": 4.53, "asymmetry": 0.37, "isotope": "17O", "quadrupole_coupling_size_MHz": 2.8, "highest_NQR_line_MHz": 0.82}, "O3": {"Vzz_1e21_V_per_m2": 6.9, "asymmetry": 0.83, "isotope": "17O", "quadrupole_coupling_size_MHz": 4.27, "highest_NQR_line_MHz": 1.16}, "O4": {"Vzz_1e21_V_per_m2": 5.86, "asymmetry": 0.45, "isotope": "17O", "quadrupole_coupling_size_MHz": 3.63, "highest_NQR_line_MHz": 1.05}, "O5": {"Vzz_1e21_V_per_m2": 6.09, "asymmetry": 0.97, "isotope": "17O", "quadrupole_coupling_size_MHz": 3.77, "highest_NQR_line_MHz": 1.0}, "O6": {"Vzz_1e21_V_per_m2": -6.55, "asymmetry": 0.2, "isotope": "17O", "quadrupole_coupling_size_MHz": 4.05, "highest_NQR_line_MHz": 1.21}}}, "ground_state": {"method": "r²SCAN+U", "program": "dft", "energy_above_hull_meV_per_atom": 26, "magnetic_order": "ferromagnetic"}, "notes_on_the_results": {"notes": ["In 10²¹ V/m², Vzz comes out as +74.8 (asymmetry 0.21) at Pu. That isn't given as a value, since the f shell may be partly filled, and this calculation can't be relied on for which of its orbitals are filled.", "By Löwdin's projections, Bi1's p orbital along the axis of Vzz holds 0.58 electrons, and the two across it 0.52 each on average; Bi2's p orbital along the axis of Vzz holds 0.63 electrons, and the two across it 0.52 each on average; Bi3's p orbital along the axis of Vzz holds 0.64 electrons, and the two across it 0.52 each on average. These counts move charge from anions to cations, so they compare only between sites with like neighbours, and to about 0.03 electron. In our tests an imbalance of under 0.2 electron followed the gradient poorly.", "Where the asymmetry is near 1, Vzz's sign and axis say little.", "The remaining notes are on the crystal's structure and ground state.", "The crystal's relaxation began in space group R-3 with 19 atoms in the primitive cell, and didn't keep that symmetry.", "The ground state's moments on plutonium are the spins alone, without the orbital moments that spin–orbit coupling brings. The real moments on plutonium, and their order, may be quite different, or they may vanish.", "The electrons with a U may settle in several states, and this is the lowest that a search found in this cell. An order of f orbitals can distort a crystal far more here than it really does."]}, "run_times": {"this_property": ["r²SCAN+U single point with electric field gradients (19 atoms, 144 k-points, spin-polarised, 800 eV cutoff): 4.6 min on 16 vCPUs (Intel Xeon).", "r²SCAN+U single point (19 atoms, 144 k-points, spin-polarised): 2.3 min on 16 vCPUs (Intel Xeon).", "Together these used 1.8 vCPU-hours."]}}